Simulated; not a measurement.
{"formula": "CaSiN2", "space_group": "Pna2_1", "property": "electric field gradients and quadrupole couplings", "method": {"name": "r²SCAN", "program": "dft", "known_error": "In our tests on 74 crystals, 83 quadrupole couplings of various elements lay typically 10% from the measured ones, and within 25% four times in five, though small ones can be far off."}, "notes": ["The gradients are for atoms at rest. Vzz is the tensor's principal value of largest size. A coupling is the size of eQVzz/h, for the isotope's tabulated quadrupole moment Q (Stone, IAEA, INDC(NDS)-0833, 2021). A site's number counts its element's sites in the structure's order.", "The remaining notes are on the crystal's structure and ground state.", "The gap in r²SCAN is typically 20 to 30% too narrow, by our tests."], "caution": "Some of these results are doubtful; see the notes after them.", "values": {"sites": {"Ca": {"Vzz_1e21_V_per_m2": -3.43, "asymmetry": 0.54, "isotope": "43Ca", "quadrupole_coupling_size_MHz": 3.38, "highest_NQR_line_MHz": 0.703}, "Si": {"Vzz_1e21_V_per_m2": 0.7, "asymmetry": 0.88}, "N1": {"Vzz_1e21_V_per_m2": 2.27, "asymmetry": 0.33, "Vzz_axis": "at 16° to its shortest bond (to Si)", "isotope": "14N", "quadrupole_coupling_size_MHz": 1.12, "highest_NQR_line_MHz": 0.934}, "N2": {"Vzz_1e21_V_per_m2": 2.22, "asymmetry": 0.53, "Vzz_axis": "at 26° to its shortest bond (to Si)", "isotope": "14N", "quadrupole_coupling_size_MHz": 1.1, "highest_NQR_line_MHz": 0.969}}}, "structure": {"cell": {"a": 5.264, "b": 7.29, "c": 5.165}, "sites": [["Ca", "4a", 0.0649, 0.1212, 0], ["Si", "4a", 0.0567, 0.6256, 0.028], ["N", "4a", 0.0138, 0.5728, 0.3553], ["N", "4a", 0.1233, 0.1776, 0.4657]], "relaxed_in": "r²SCAN", "starting_structure": "a guess, made by putting other elements into a known structure and scaling its cell"}, "ground_state": {"method": "r²SCAN", "program": "dft", "energy_above_hull_meV_per_atom": 21, "magnetic_order": "none"}, "notes_on_the_results": {"notes": ["By Löwdin's projections, N1's p orbital along the axis of Vzz holds 1.42 electrons, and the two across it 1.57 each on average; N2's p orbital along the axis of Vzz holds 1.42 electrons, and the two across it 1.57 each on average. These counts move charge from anions to cations, so they compare only between sites with like neighbours, and to about 0.03 electron. In our tests an imbalance of under 0.2 electron followed the gradient poorly.", "Where the asymmetry is near 1, Vzz's sign and axis say little.", "The remaining notes are on the crystal's structure and ground state.", "The crystal lies 21 meV per atom above another structure of this formula, one from our own calculations in space group P2_12_12_1.", "Another structure of this formula, a measured one (COD 4311197) in space group Pbca, lies 6 meV per atom below the crystal."]}, "run_times": {"this_property": ["r²SCAN single point with electric field gradients (16 atoms, 200 k-points): 14 s on 4 vCPUs (AMD EPYC).", "r²SCAN single point (16 atoms, 200 k-points): 20 s on 4 vCPUs (AMD EPYC).", "Together these used 2.3 vCPU-minutes."]}}